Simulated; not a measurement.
{"formula": "ZrFe2", "space_group": "Fd-3m", "property": "pair of antisites", "of": {"defect": "Fe and Zr on each other's sites", "charge": 0}, "method": {"name": "r²SCAN supercell, relaxed in a fixed cell", "program": "dft", "known_error": "It wasn't checked against measurement; in our tests larger cells changed it by up to 0.52 eV, and may change it by more where the two atoms aren't neighbours or leave their sites."}, "notes": ["Two nearby atoms of unlike elements, from among Fe and Zr, were exchanged in a ferrimagnetic supercell of 48 atoms that repeats every 10.0 Å, and all atoms were relaxed in the fixed cell.", "The remaining notes are on the crystal's structure and ground state.", "r²SCAN can give a metal moments that are too large, or that the real one lacks, and can choose the wrong order."], "structure": {"origin_choice": 2, "cell": {"a": 7.101}, "sites": [["Zr", "8a", 0.125, 0.125, 0.125], ["Fe", "16d", 0.5, 0.5, 0.5]], "relaxed_in": "r²SCAN", "starting_structure": "a measured one from the Crystallography Open Database"}, "values": {"energy_to_exchange_two_nearby_atoms_eV": 1.95}, "ground_state": {"method": "r²SCAN", "program": "dft", "energy_above_hull_meV_per_atom": 0, "magnetic_order": "ferrimagnetic"}, "notes_on_the_results": {"notes": ["The pair is Fe–Zr (2.94 Å), whose exchange takes 1.95 eV.", "The mean distance to the atoms that were nearest to each site goes from 2.51 to 2.58 Å with Zr on Fe's site (6 Fe) and from 2.98 to 2.95 Å with Fe on Zr's site (5 Zr and 11 Fe, which end at 2.85 to 3.08 Å).", "The exchanged atoms' moments: Zr −0.3 μB, against −0.7 on its own site; Fe +3.2 μB, against +2.5 on its own site. Each is counted in a sphere whose size follows the atom's shortest bond, so part of a change can come from that. It changes the crystal's net moment by +2.33 μB.", "A learned potential (PET-OMat) gave DFT its first guess, and found no other low minimum by pushing the atoms around this pair, leaving aside any in which it goes back."]}, "run_times": {"this_property": ["The learned potential PET-OMat, relaxations of a supercell with an antisite pair (48 atoms, 1 defect position): 29 s on 16 vCPUs (AMD EPYC).", "r²SCAN relaxation in a fixed cell, 2 runs (48 atoms, 3×3×3 k-mesh, spin-polarised, 4 steps): 74 to 99 s each on 16 vCPUs (AMD EPYC).", "r²SCAN single point, 4 runs (48 atoms, spin-polarised): from 68 s (3×3×3 k-mesh) to 5.4 min (6×6×6 k-mesh) on 16 vCPUs (AMD EPYC), summing to 9.0 min.", "r²SCAN single point, 2 runs (6 atoms, spin-polarised): 8 s (6×6×6 k-mesh) and 16 s (12×12×12 k-mesh) on 4 vCPUs (AMD EPYC).", "Together these used 3.3 vCPU-hours.", "Its runs, timed or not, include those on the perfect crystal."]}}